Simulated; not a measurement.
{"material": "amorphous La₀.₇Al₀.₃O₁.₅ on monolayer WS₂", "family": "amorphous insulators on monolayer channels", "design": {"channel": "WS2", "host": "La", "guest": "Al", "share": 0.3, "nitrogen": 0}, "what": "band alignment of amorphous La₀.₇Al₀.₃O₁.₅ and monolayer WS₂, as the mean of 16 stacks", "method": "A stack is periodic, with one perfect trigonal prismatic sheet of 12 formula units between the two faces of a film of the insulator. The film was melted and quenched alone by the learned potential PET-MAD, with every mass set to 25 u, and four hydrogens on each face, which extra anions balance (two H₂O in an oxide). Restraints kept it within 21 Å, the anions apart, and each hydrogen on an anion near its face. That potential, with D3's dispersion, laid the sheet on the film and set the stack's height. Then r²SCAN+rVV10 relaxed its atoms for up to about eight steps at Γ, and r²SCAN at one other k-point lined up the sheet and the film's middle by the potentials at their atoms. The insulator's edges are medians over 6 cells of the glass alone, which PET-MAD quenched and r²SCAN relaxed. They are from PBE0 with 1/ε∞ of exact exchange, in one snapshot of PET-MAD's zero-point and 300 K vibrations. The sheet is cut from the 2H crystal, as r²SCAN+rVV10 relaxes that. Its edges are the free sheet's in HSE06, each moved as spin–orbit coupling moves r²SCAN's. The code is our DFT code, but for the crystal, the spin–orbit shifts and the glass's ε∞, which are VASP's. The optical permittivity is from r²SCAN in VASP.", "check_against_measurements": {"summary": "This method failed its check, against 20 barriers for holes by photoemission on MoS₂ and WS₂ of one or more layers. A change of insulator was 1.31 eV off (root mean square), where 0.5 was allowed and predicting no change gives 1.28. The values were 1.0 eV off, and the worst, one each of TiO₂ and ZnO, 2.5 eV. Three changes of channel on silica were 0.95 eV off, against 0.57. Six conduction edges by internal photoemission were from 0.4 eV too low to 1.4 eV too high. These figures are from before hydrogen was tethered to the anions in the melt. The channel's gap, which the barrier for electrons subtracts, is unchecked, as are the density, the permittivity and the bonds.", "properties": {}}, "caveats": ["The barriers rest on the dipoles of the film's faces, which the potential and the assumed amount of hydrogen set, and the standard errors leave that out. The potential feels no long-range field, and nothing keeps a film unpolarised. So a stack's barriers are for the film's middle, between faces whose own can differ by 2 eV. An insulator that is grown on a sheet may meet it quite differently, and its screening of the sheet's gap isn't included.", "A stack has a gap if r²SCAN gives it over 0.3 eV at its one k-point. The others are averaged in, and the mean is unsound if they are the majority.", "By our own rule, a cell is partly crystallised if its cations' strongest Bragg peak is over half a perfect crystal's. Glassy ones have 0.15 to 0.4 of it, and some lie between.", "The hybrid's gaps of these glasses can miss those of real films by about 2 eV either way. Silica's is 9.9 eV against a measured 8.9 (Afanas'ev and Stesmans, 2000).", "The quick quench leaves defects in some films, such as molecules of water, or silicon with under four anions."], "percent_of_stacks_with_a_gap": 100.0, "channel_gap_ev": 2.09, "values": {"electron_barrier_ev": 3.271, "hole_barrier_ev": 0.147, "insulator_gap_ev": 5.507, "density_g_cm3": 5.406, "optical_permittivity": 3.782}, "standard_errors_of_sampling": {"electron_barrier_ev": 0.115, "hole_barrier_ev": 0.104, "insulator_gap_ev": 0.126, "density_g_cm3": 0.049, "optical_permittivity": 0.034}, "standard_deviation_between_stacks_ev": 0.315, "with_the_glass_edges_from": {"r2scan": {"electron_barrier_ev": 2.722, "hole_barrier_ev": -0.757}, "hse06": {"electron_barrier_ev": 3.055, "hole_barrier_ev": -0.049}, "dielectric_dependent_pbe0_at_rest": {"electron_barrier_ev": 3.458, "hole_barrier_ev": 0.409}}, "partly_crystallised_but_counted_with_the_rest": {"stacks": "0 of 16", "cells_of_the_glass": "0 of 6"}, "estimate_for_four_sheets": {"how": "No such stack was calculated. Four free sheets' edges are placed by the potentials at their outermost sheet's atoms, in the monolayer's line-up. They are from a 6×6 k-mesh, which can widen the gap by about 0.1 eV.", "electron_barrier_ev": 3.306, "hole_barrier_ev": 0.528, "channel_gap_ev": 1.674}, "definitions": "The barrier for holes is the channel's valence edge less the insulator's, and that for electrons is the insulator's conduction edge less the channel's. By our own rule, the glass's valence edge passes over one filled level for every 20 anions, which in oxides usually puts it 0.2 to 0.7 eV under the highest, and with nitrogen can put it further. Its conduction edge passes over up to as many empty levels that are spread over fewer than ten atoms.", "run_times": ["r²SCAN and HSE06 on the channel in our DFT code, 2 runs (3 to 12 atoms): 22 to 28 s each on 16 vCPUs (AMD EPYC, Intel Xeon).", "melt, quench and vibrations of the glass with PET-MAD, 6 runs (100 atoms): 1,392 to 1,941 s each on 4 vCPUs (AMD EPYC).", "r²SCAN relaxation of the glass in our DFT code, 6 runs (100 atoms): 110 to 1,092 s each on 16 vCPUs (AMD EPYC, Intel Xeon).", "levels of the glass in our DFT code, once with HSE06 and twice with dielectric-dependent PBE0, 6 runs (100 atoms): 223 to 820 s each on 16 vCPUs (AMD EPYC, Intel Xeon).", "melt and quench of the film with PET-MAD, 16 runs (122 atoms): 1,803 to 2,709 s each on 4 vCPUs (AMD EPYC).", "relaxation of the sheet on the film with PET-MAD and D3, 16 runs (158 atoms): 371 to 807 s each on 4 vCPUs (AMD EPYC).", "r²SCAN+rVV10 relaxation of the stack in our DFT code, 16 runs (158 atoms): 86 to 162 s each on 16 vCPUs (AMD EPYC)."]}